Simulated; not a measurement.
{"material": "InAs/CdSe on GaSb(110)", "family": "junctions between semiconductors of different families", "design": {"substrate": "GaSb", "face": "110", "first": "InAs", "second": "CdSe"}, "junction": "InAs/CdSe on GaSb(110)", "substrate": "GaSb", "face": "110", "method": "VASP. Each layer is strained to the substrate's lattice and relaxed in r²SCAN+rVV10. Its band edges are HSE06's, plus the shift that spin–orbit coupling gives the valence edge in r²SCAN. A superlattice of the two, relaxed in r²SCAN, lines them up. An alloy's conduction edge is the centre of its lowest unfolded valley.", "check_against_measurements": {"summary": "Against 14 measured junctions between families, the barrier for holes missed by 0.38 eV on average and by up to 0.75. Ten have germanium or its tin alloy as one side, six of them from one laboratory, and all ten steps came out too large in size. Only two join a III–V to a II–VI, and both came out about 0.2 eV too small. The other two, with silicon and copper chloride, came out 0.6 eV too small, and silicon-rich layers were left out of these rules after that was seen. Ten were measured on (001), where the offset depends on the interface's make-up, and all were calculated on (110). Barriers for electrons missed by 0.34 on average, their changes were no better than predicting none, and the gaps weren't scored.", "properties": {"barrier for holes": {"bar": "missed, with values 0.38 eV off on average against a bar of 0.34, though its error in a change is 0.17 where predicting no change has 0.49", "least_change_taken_as_resolved": "0.65 eV"}}, "failed": {"barrier for electrons": "an error in a change of 0.34 eV, against a bar of 0.17 and 0.33 for predicting no change"}}, "limits": "The atoms are at rest and the interfaces abrupt. Each layer is taken as coherent and uniform, whether or not it could be grown so. This method's gaps are mostly too small, by up to about 0.3 eV in cubic III–V compounds, 0.5 in cubic II–VI ones and 0.9 in ZnO, so it can close a narrow gap that is really open. Real interfaces between families mix and dope each other, which is left out.", "definition": "A barrier is the step in energy that a carrier meets in passing from the first layer into the second, as the mean of the superlattice's two interfaces. For electrons it is the second layer's conduction edge less the first's, and for holes the first layer's valence edge less the second's.", "barriers_eV": {"HSE06": {"electrons": 0.31, "holes": 0.841}, "HSE06 with spin–orbit coupling": {"electrons": 0.31, "holes": 0.825}}, "alignment_as_calculated": "of type I, with both carriers in the first layer, though its smaller barrier is near enough to zero for the method's error to change the type", "first_layer": {"material": "InAs", "cell": "four atoms", "unstrained_a_by_Vegards_law_A": 6.086, "mean_strain_in_plane_percent": 0.38, "strain_along_growth_axis_percent": -0.23, "mean_tensile_stress_in_plane_GPa": 0.4, "mean_bond_lengths_A": {"In–As": 2.64}, "band_gap_eV": {"HSE06": 0.354, "HSE06 with spin–orbit coupling": 0.253}, "HSE06_valleys_above_conduction_edge_eV": {"Γ": [-0.0], "L": [1.18, 1.18, 1.23, 1.23], "X": [1.77, 1.77, 1.79], "Δ": [1.84, 1.84, 1.85]}, "r2SCAN_splitting_of_top_two_valence_bands_eV": 0.031, "structure_before_relaxing": {"cell_A": [[4.32, 0.0, 0.0], [0.0, 6.109, 0.0], [0.0, 0.0, 4.294]], "symbols": ["In", "As", "In", "As"], "positions_A": [[0.0, 0.0, 1.073], [0.0, 1.527, 3.22], [2.16, 3.054, 3.22], [2.16, 4.582, 1.073]]}, "structure_after_relaxing": {"cell_A": [[4.32, 0.0, 0.0], [0.0, 6.109, 0.0], [0.0, 0.0, 4.293]], "symbols": ["In", "As", "In", "As"], "positions_A": [[-0.0, -0.002, 1.073], [0.0, 1.529, 3.22], [2.16, 3.052, 3.22], [2.16, 4.584, 1.073]]}}, "second_layer": {"material": "CdSe", "cell": "four atoms", "unstrained_a_by_Vegards_law_A": 6.115, "mean_strain_in_plane_percent": -0.1, "strain_along_growth_axis_percent": 0.06, "mean_tensile_stress_in_plane_GPa": -0.1, "mean_bond_lengths_A": {"Cd–Se": 2.647}, "band_gap_eV": {"HSE06": 1.505, "HSE06 with spin–orbit coupling": 1.389}, "HSE06_valleys_above_conduction_edge_eV": {"Γ": [0.0], "L": [1.85, 1.85, 1.85, 1.85], "X": [2.47, 2.47, 2.47], "Δ": [2.58, 2.58, 2.57]}, "r2SCAN_splitting_of_top_two_valence_bands_eV": 0.003, "structure_before_relaxing": {"cell_A": [[4.32, 0.0, 0.0], [0.0, 6.109, 0.0], [0.0, 0.0, 4.327]], "symbols": ["Cd", "Se", "Cd", "Se"], "positions_A": [[0.0, 0.0, 1.082], [0.0, 1.527, 3.245], [2.16, 3.054, 3.245], [2.16, 4.582, 1.082]]}, "structure_after_relaxing": {"cell_A": [[4.32, 0.0, 0.0], [0.0, 6.109, 0.0], [0.0, 0.0, 4.327]], "symbols": ["Cd", "Se", "Cd", "Se"], "positions_A": [[0.0, 0.0, 1.082], [0.0, 1.527, 3.245], [2.16, 3.054, 3.245], [2.16, 4.582, 1.082]]}}, "superlattice_before_relaxing": {"cell_A": [[4.32, 0.0, 0.0], [0.0, 6.109, 0.0], [0.0, 0.0, 34.48]], "symbols": ["In", "As", "In", "As", "In", "As", "In", "As", "In", "As", "In", "As", "In", "As", "In", "As", "Cd", "Se", "Cd", "Se", "Cd", "Se", "Cd", "Se", "Cd", "Se", "Cd", "Se", "Cd", "Se", "Cd", "Se"], "positions_A": [[0.0, 6.107, 1.073], [0.0, 1.529, 3.22], [2.16, 3.052, 3.22], [2.16, 4.584, 1.073], [0.0, 6.107, 5.367], [0.0, 1.529, 7.513], [2.16, 3.052, 7.513], [2.16, 4.584, 5.367], [0.0, 6.107, 9.66], [0.0, 1.529, 11.807], [2.16, 3.052, 11.807], [2.16, 4.584, 9.66], [0.0, 6.107, 13.953], [0.0, 1.529, 16.1], [2.16, 3.052, 16.1], [2.16, 4.584, 13.953], [0.0, -0.0, 18.255], [0.0, 1.527, 20.418], [2.16, 3.054, 20.418], [2.16, 4.582, 18.255], [0.0, -0.0, 22.582], [0.0, 1.527, 24.745], [2.16, 3.054, 24.745], [2.16, 4.582, 22.582], [0.0, -0.0, 26.908], [0.0, 1.527, 29.071], [2.16, 3.054, 29.071], [2.16, 4.582, 26.908], [0.0, -0.0, 31.235], [0.0, 1.527, 33.398], [2.16, 3.054, 33.398], [2.16, 4.582, 31.235]]}, "superlattice_after_relaxing": {"cell_A": [[4.32, 0.0, 0.0], [0.0, 6.109, 0.0], [0.0, 0.0, 34.48]], "symbols": ["In", "As", "In", "As", "In", "As", "In", "As", "In", "As", "In", "As", "In", "As", "In", "As", "Cd", "Se", "Cd", "Se", "Cd", "Se", "Cd", "Se", "Cd", "Se", "Cd", "Se", "Cd", "Se", "Cd", "Se"], "positions_A": [[-0.0, 6.109, 1.159], [-0.0, 1.63, 3.221], [2.16, 3.152, 3.221], [2.16, 4.633, 1.056], [-0.0, 6.194, 5.364], [-0.0, 1.617, 7.51], [2.16, 3.137, 7.519], [2.16, 4.672, 5.376], [-0.0, 6.191, 9.655], [0.0, 1.618, 11.798], [2.16, 3.139, 11.81], [2.16, 4.672, 9.663], [0.0, 6.206, 13.952], [0.0, 1.578, 16.118], [2.16, 3.055, 16.015], [2.16, 4.685, 13.952], [0.0, -0.007, 18.188], [0.0, 1.43, 20.426], [2.16, 2.957, 20.415], [2.16, 4.513, 18.25], [0.0, -0.084, 22.592], [0.0, 1.446, 24.751], [2.16, 2.977, 24.739], [2.16, 4.495, 22.57], [-0.0, -0.078, 26.914], [-0.0, 1.441, 29.083], [2.16, 2.971, 29.061], [2.16, 4.501, 26.902], [-0.0, -0.098, 31.238], [-0.0, 1.459, 33.403], [2.16, 3.048, 33.465], [2.16, 4.484, 31.227]]}, "run_times": ["r²SCAN+rVV10 relaxation of a strained layer in VASP, 2 runs (4 atoms): 61 to 77 s each on 16 vCPUs (AMD EPYC, Intel Xeon).", "r²SCAN and HSE06 levels of a strained layer in VASP, 2 runs (4 atoms): 84 to 101 s each on 16 vCPUs (AMD EPYC, Intel Xeon).", "r²SCAN levels of a strained layer, without and with spin–orbit coupling, in VASP, 2 runs (4 atoms): 48 to 62 s each on 16 vCPUs (AMD EPYC, Intel Xeon).", "r²SCAN relaxation of the superlattice in VASP (32 atoms): 1,421 s on 16 vCPUs (AMD EPYC)."]}